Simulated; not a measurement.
{"formula": "C6H13N3O9S2", "space_group": "P-1", "property": "Bader charges", "method": {"name": "r²SCAN+rVV10, with Bader's analysis of the density", "program": "our DFT code", "known_error": "In our tests on over 100 crystals, our DFT code's and VASP's mean charges of an element differed by 0.01 e in the median, and by about 0.3 e at most, in perchlorates, where our DFT code's match a calculation with all the electrons."}, "notes": ["Sites are numbered by element in the order of the structure's list, and are given only where an element's atoms differ by 0.05 e or more.", "A Bader charge is not an oxidation state: in a salt it's usually smaller, and in an alloy it also counts how the atoms share the space.", "Our own script averages the atoms' charges, and gives any maximum of the density on a bond between two like atoms of a non-metal or metalloid to those atoms.", "The remaining notes are on the crystal's structure and ground state.", "In a crystal of molecules, the gap in r²SCAN+rVV10 was typically 35 to 45% narrower than by G₀W₀ in our tests."], "structure": {"cell": {"a": 6.844, "b": 7.374, "c": 12.459, "alpha": 89.05, "beta": 81.9, "gamma": 85.56}, "sites": [["C", "2i", 0.2026, 0.0477, 0.4095], ["C", "2i", 0.2084, 0.386, 0.4036], ["C", "2i", 0.2238, 0.2242, 0.4607], ["C", "2i", 0.2666, 0.2255, 0.5667], ["C", "2i", 0.2735, 0.5479, 0.5551], ["C", "2i", 0.2925, 0.3894, 0.6142], ["H", "2i", 0.077, 0.7242, 0.8358], ["H", "2i", 0.0915, 0.9519, 0.8638], ["H", "2i", 0.1568, 0.7787, 0.9513], ["H", "2i", 0.1639, 0.9301, 0.2817], ["H", "2i", 0.177, 0.3975, 0.3208], ["H", "2i", 0.222, 0.6617, 0.4105], ["H", "2i", 0.2656, 0.2672, 0.9156], ["H", "2i", 0.2813, 0.0984, 0.6108], ["H", "2i", 0.2911, 0.6817, 0.5853], ["H", "2i", 0.3267, 0.3959, 0.6961], ["H", "2i", 0.3052, 0.4264, 1.0056], ["H", "2i", 0.3858, 0.2068, 1.022], ["H", "2i", 0.4978, 0.3285, 0.9242], ["O", "2i", 0.013, 0.49, 0.1906], ["O", "2i", 0.0754, 0.1927, 0.8503], ["O", "2i", 0.1537, 0.0599, 0.3115], ["O", "2i", 0.1943, 0.7283, 0.2519], ["O", "2i", 0.2285, 0.6562, 0.0604], ["O", "2i", 0.231, 0.9048, 0.458], ["O", "2i", 0.3869, 0.8709, 0.699], ["O", "2i", 0.4699, 0.622, 0.8207], ["O", "2i", 0.4853, 0.9372, 0.875], ["N", "2i", 0.1515, 0.8192, 0.8709], ["N", "2i", 0.2327, 0.5408, 0.4528], ["N", "2i", 0.3614, 0.3073, 0.9664], ["S", "2i", 0.0888, 0.6684, 0.1639], ["S", "2i", 0.4047, 0.8111, 0.8082]], "relaxed_in": "r²SCAN+rVV10", "starting_structure": "a measured one from the Crystallography Open Database"}, "values": {"mean_charges_e": {"C": 0.46, "H": 0.43, "O": -1.37, "N": -1.26, "S": 3.93}, "charges_of_unlike_sites_e": {"C1": 1.73, "C2": 0.5, "C3": 0.03, "C4": -0.01, "C5": 0.45, "C6": 0.04, "H1": 0.53, "H2": 0.52, "H3": 0.53, "H4": 0.66, "H5": 0.21, "H6": 0.55, "H7": 0.52, "H8": 0.18, "H9": 0.2, "H10": 0.14, "H11": 0.51, "H12": 0.5, "H13": 0.51, "O1": -1.44, "O2": -1.43, "O3": -1.23, "O4": -1.42, "O5": -1.43, "O6": -1.25, "O7": -1.4, "O8": -1.39, "O9": -1.39, "N1": -1.23, "N2": -1.37, "N3": -1.19, "S1": 4.07, "S2": 3.78}, "mean_basin_volumes_Å3": {"C": 9.2, "H": 3.2, "O": 17.4, "N": 14.3, "S": 3.9}}, "ground_state": {"method": "r²SCAN+rVV10", "program": "our DFT code", "energy_above_hull_meV_per_atom": 120, "magnetic_order": "none"}, "notes_on_the_results": {"notes": ["The basins leave out 2% of the cell, where the density is under 0.001 electrons per bohr³.", "The remaining notes are on the crystal's structure and ground state.", "Its volume ends 5% smaller than in the measured structure from which it began. The calculation leaves out thermal and zero-point expansion."]}, "run_times": {"this_property": ["Our DFT code, r²SCAN+rVV10 single point with Bader charges (66 atoms, 72 k-points): 33 s on 16 vCPUs (AMD EPYC)."]}}